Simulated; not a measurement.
{"formula": "Ni5SiSb", "space_group": "P4/mmm", "property": "optical response and colour of a metal", "method": {"name": "r²SCAN", "program": "dft", "known_error": "In our tests on 21 metals, its reflectance near 633 nm missed the measured one by 4 percentage points in the median, but by 19 to 28 in copper, TiN and AuAl₂, and in an earlier test by 38 in VN."}, "notes": ["The spectrum is that of independent particles, without local fields or spin–orbit coupling. The free electrons' damping isn't calculated, but taken as 0.1 eV. The transitions between bands are smeared by 0.1 eV, and their lifetimes, which would smooth peaks and dips, are left out.", "A reflectance is a flat surface's at normal incidence, and the colour is that of its mirror reflection in daylight. They and ε are means over polarisations. The film is free-standing and has that mean ε, and the sunlight is AM1.5G. The sphere is far smaller than the wavelength, and a value for a range is a mean over photon energy. The dip is the lowest clear local minimum from 390 to 750 nm, and its place is only rough.", "The lowest plasmon is taken as the first energy at which ε₁ rises through zero with an ε₂ under 2, or under 5 if that zero is sharp. The strongest peak of energy loss can lie far higher. Over 8 eV ε₁ often grazes zero, so the plasmon can be many eV wide, and another zero could have counted. Its energy hasn't been tested against measurement."], "structure": {"cell": {"a": 3.714, "c": 6.265}, "sites": [["Ni", "1a", 0, 0, 0], ["Ni", "4i", 0, 0.5, 0.2908], ["Si", "1b", 0, 0, 0.5], ["Sb", "1c", 0.5, 0.5, 0]], "relaxed_in": "r²SCAN", "starting_structure": "a calculated one from the Alexandria database"}, "values": {"unscreened_plasma_energy_of_free_electrons_eV": 3.76, "polarisation_of_plasmon_and_onset": "none, as they are those of the mean ε", "lowest_plasmon_eV": 18.4, "interband_onset_eV": null, "reflectance_percent": {"450 nm": 47, "550 nm": 53, "633 nm": 60, "650 nm": 61}, "permittivity_at_633_nm": {"ε1": -7.2, "ε2": 17}, "dip_in_reflectance": {"wavelength_nm": 400, "reflectance_percent": 38}, "interband_ε2": {"0.5 eV": 54, "0.75 eV": 65, "1 eV": 50, "1.25 eV": 35, "1.5 eV": 28, "2 eV": 15, "3 eV": 9.0, "5 eV": 8.3}, "plasmonic_quality_−ε1/ε2_at_633_nm": 0.43, "colour_CIELAB": {"L*": 79, "a*": 2, "b*": 8, "C*": 8}, "sunlight_absorbed_by_an_opaque_piece_percent": 40, "daylight_through_a_10_nm_film_percent": 31, "width_of_hyperbolic_range_eV": 0.0, "absorption_of_a_small_sphere_in_water_um2_per_um3": {"400 to 700 nm": 21, "700 to 1350 nm": 4.6}, "mean_interband_ε2_from_800_to_2500_nm": 45}, "ground_state": {"method": "r²SCAN", "program": "dft", "energy_above_hull_meV_per_atom": 60, "magnetic_order": "none"}, "notes_on_the_results": {"notes": ["The free electrons' plasma energy is 3.76 eV (3.8 across c and 3.7 along c). The mean ε₁ first rises through zero at 0.58 eV, but with an ε₂ of 51 that is too damped to count as a plasmon. The lowest zero that is sharp, or has little loss, is the plasmon at 18.40 eV.", "Up to 8 eV, the mean ε₂ of the transitions between bands has a local peak of 71 at 0.8 eV. It is already over 1 at 0.3 eV, the lowest energy that is looked at, so no onset is given. A clear window, in which it stays under 1 just above the plasmon, is looked for only where the plasmon lies under 5 eV.", "At 633 nm, by axis, ε is −9.1 + 18i across c and −3.3 + 14i along c. Depending on the polarisation, it reflects 64% across c and 53% along c, a contrast of 10 points by the unrounded values.", "Between 0.5 and 5 eV, a small sphere of it in water absorbs with its most prominent peak at 2.92 eV, where its cross-section for each volume is 32 μm² per μm³ and ε is −0.47 + 7.4i for the polarisation that absorbs most. By 5 eV that cross-section has risen further, to 51. The sphere's plasmon needs ε₁ near −3.5 and a small ε₂.", "From 3.13 eV to 3.88 eV, ε₁ is negative for one polarisation and positive for another, and that is the widest of several such stretches. But to count as hyperbolic it has to be larger in size than ε₂ in both, and no such range is 0.05 eV wide. Within that stretch it comes nearest at 3.36 eV, where ε is 4.4 + 9.7i across c and −3.3 + 11i along c."]}, "run_times": {"this_property": ["r²SCAN single point with independent-particle optics (7 atoms, 640 k-points, 320-point k-mesh for the optics, 110 bands, k·p interpolation between the k-points): 66 s on 4 vCPUs (AMD EPYC)."]}}